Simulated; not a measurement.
{"material": "amorphous SiO₂/largely crystalline HfO₂ with an oxide layer of 75% Ce and 25% Dy", "family": "dipole layers between amorphous silica and largely crystalline hafnia", "design": {"dopant": "Ce", "codopant": "Dy", "share": 25}, "added_cations_1e14_per_cm2": {"Ce": 5.44, "Dy": 1.81}, "method": "Learned potentials made this structure. NEP89 quenched the two films, and PET-MAD relaxed them, and then, with every mass set to 25 u, melted the middle of the stack at 5000 K, held it at 3200 K for 4.5 ps, cooled it to 1400 K in 9 ps and then to 100 K, and relaxed it. r²SCAN in our DFT code at 500 eV (PAW, Γ point, dipole correction) then relaxed it for up to 12 steps, towards 0.12 eV/Å. Atoms tagged 0 stayed where the potentials put them, and those tagged 2 moved as one body. The undoped stacks' and crystalline oxides' values were calculated beforehand in our DFT code, with the same PAW files. A threshold shift is the vacuum step of a blank, which is the same stack with a layer of HfO₂, less this stack's. The learned potential is poor for open 4f shells, so it melted Y in place of Dy, and only the DFT relaxation tells the two apart. There Dy is trivalent, with its 4f electrons held in the core, so their levels are left out of the gap.", "check_against_measurements": "This method missed its check: for six elements, differences between mean shifts were 0.32 V off, where 0.25 was allowed and predicting no change gives 0.44. That supports a large change's direction, and not its size. The other quantities are unchecked. No measured shift was compared for Ce. Measured with Dy alone, in other stacks: about −0.25 V from a 1 nm cap, of which an unknown share reached the interface (Van Elshocht et al., Journal of Vacuum Science and Technology B 27, 209, 2009).", "limits": "There is no silicon channel, gate metal or fixed charge, and the layer was put at the interface by hand. The potentials have no explicit long-range electrostatics. PET-MAD's energies favour large dipoles more than r²SCAN's do, so it probably exaggerates differences between layers. The slab's free faces can set its gap. The melt's height is fixed by an assumed volume for each oxide, which the added thickness mostly repeats.", "note": "This is one small glass. Its step scatters from glass to glass by 0.6 to 1.2 V, depending on the layer, so only the mean of many is a prediction. A state's shares are as our DFT code divides it among the atoms, and another division would give other shares.", "caution": "Some of these results are doubtful; see the notes after them.", "zero_of_the_shifts": "The blank only adds HfO₂ to HfO₂, which should shift nothing, yet its vacuum step lies 0.26 ± 0.05 V from that of the stack with no layer, for an unknown cause. So the zero of these shifts is unsure by about that much, and those from the blank were mostly more negative than the measured ones.", "threshold_shift_of_all_cells_V": {"mean": -0.391, "standard_error": 0.057, "cells": 126, "mean_from_the_stack_with_no_layer": -0.13}, "r2SCAN": {"vacuum_step_hafnia_less_silica_eV": -1.323, "slab_gap_eV": 1.575, "highest_filled_state_shares": {"Si": 0.0, "O": 0.93, "Hf": 0.04, "Ce": 0.02, "Dy": 0.0}, "lowest_empty_state_shares": {"Si": 0.0, "O": 0.04, "Hf": 0.0, "Ce": 0.96, "Dy": 0.0}, "threshold_shift_V": -0.652, "largest_force_left_eV_per_angstrom": 0.163, "dopants": {"Ce": {"effective_coordination_number": 5.38, "oxygen_bond_angstrom": 2.24, "share_of_its_oxygens_on_Si": 0.27, "share_of_its_oxygens_on_Hf": 0.79}, "Dy": {"effective_coordination_number": 5.09, "oxygen_bond_angstrom": 2.251, "share_of_its_oxygens_on_Si": 0.55, "share_of_its_oxygens_on_Hf": 0.73}}, "Si_O_Si_bridges": 40, "oxygens_on_one_Si": 16, "O_O_bonds": 0}, "structure_from_the_learned_potentials": {"cell_angstrom": [10.5, 10.5, 30.0], "elements": "Si Si O O O Si O Si Si O O Si O O Si O O O O O O Si O O Si Si Si Si O O O Si O O O O Si O Si O O O O O Si O O O Si O O Si O Si O O Si O O O Si O Si O O O O O Si O Si O O O O Hf O Hf O Hf O O Hf O Hf Hf O O Hf O O O Hf O Hf O Hf O O O Hf O Hf O Hf Hf O Hf O O O O O O O O O O O O Hf O O O O Hf Hf O O Hf O O O Hf Hf Hf O Hf O O Hf O O O O Ce O Ce O O O Ce O Dy Dy O O O O Ce O O O Ce O O Ce", "tags": "01101100010001111011011010111101100111011111110010010011101000001100010021211111222212222112121221111122111221211121212122121212122221222111221111111111111111111111111", "positions_angstrom": [[5.265, 9.789, 6.474], [7.572, 5.763, 9.516], [2.885, 6.939, 17.376], [4.364, 3.748, 6.879], [5.924, 3.638, 11.248], [2.118, 7.6, 18.632], [2.082, 4.79, 7.53], [4.171, 7.804, 8.488], [0.012, 1.104, 7.201], [4.272, 0.005, 12.246], [4.382, 6.175, 8.207], [0.307, 8.926, 6.21], [2.952, 1.602, 7.684], [9.78, 3.016, 11.249], [10.496, 0.241, 12.94], [9.583, 3.892, 14.517], [9.918, 1.992, 16.48], [5.263, 8.869, 7.852], [0.772, 5.071, 11.552], [9.31, 0.584, 11.849], [6.665, 4.502, 9.0], [2.868, 0.707, 11.79], [1.813, 2.942, 9.428], [0.81, 10.486, 6.313], [8.567, 1.984, 11.474], [8.231, 9.89, 6.447], [3.672, 7.352, 11.511], [7.577, 8.203, 10.912], [8.308, 10.066, 15.761], [4.858, 8.026, 12.484], [0.596, 0.721, 8.699], [6.495, 3.602, 12.781], [2.478, 6.868, 20.043], [3.448, 6.298, 5.839], [4.139, 8.991, 5.548], [8.048, 7.84, 12.391], [5.556, 9.533, 12.377], [7.636, 2.076, 10.117], [2.056, 1.378, 9.017], [0.015, 1.471, 14.006], [8.97, 8.363, 10.05], [2.21, 7.615, 12.141], [6.725, 6.95, 10.258], [6.519, 9.457, 11.036], [10.09, 4.502, 10.641], [2.856, 2.218, 12.227], [1.498, 8.148, 5.419], [10.365, 4.466, 9.006], [8.54, 5.143, 14.591], [6.758, 9.815, 5.788], [2.825, 8.132, 7.629], [6.392, 3.098, 9.79], [8.307, 6.558, 8.299], [2.994, 7.885, 6.022], [3.888, 8.008, 10.05], [2.808, 0.548, 10.156], [0.018, 2.683, 15.091], [8.932, 0.849, 6.838], [8.645, 5.27, 10.642], [9.318, 9.075, 5.521], [3.603, 5.219, 7.099], [0.397, 2.699, 7.091], [4.455, 2.186, 7.486], [5.073, 0.924, 6.649], [5.16, 3.841, 13.631], [4.054, 5.797, 11.716], [5.297, 2.321, 8.885], [10.45, 8.149, 7.628], [1.056, 3.74, 8.2], [7.388, 4.904, 13.429], [9.045, 8.014, 8.458], [8.076, 9.159, 7.88], [1.982, 5.666, 24.522], [1.782, 10.029, 20.91], [8.978, 5.665, 24.518], [8.102, 8.56, 14.193], [6.913, 4.058, 18.801], [6.48, 6.755, 16.976], [1.019, 5.85, 15.743], [10.3, 10.195, 16.524], [8.971, 2.856, 24.578], [1.976, 0.415, 24.528], [0.229, 1.707, 24.156], [0.233, 0.453, 22.572], [9.971, 6.443, 16.804], [8.984, 9.544, 23.058], [8.982, 0.416, 24.529], [0.228, 3.18, 22.769], [3.73, 6.955, 24.154], [8.961, 6.745, 20.503], [5.52, 9.78, 20.931], [5.479, 8.105, 24.581], [7.308, 5.329, 20.325], [5.475, 0.415, 24.514], [2.854, 5.046, 16.46], [7.237, 0.448, 22.571], [1.98, 4.293, 23.05], [6.705, 7.285, 14.947], [8.048, 5.223, 16.157], [4.267, 4.688, 18.689], [7.088, 0.681, 20.471], [4.82, 0.299, 16.017], [8.975, 4.29, 23.052], [7.216, 5.702, 22.572], [0.043, 0.547, 20.251], [6.604, 10.429, 16.79], [1.489, 10.495, 12.351], [5.473, 4.295, 23.054], [1.982, 2.857, 24.578], [8.983, 4.258, 20.884], [1.98, 8.107, 24.58], [0.39, 8.357, 16.093], [5.614, 8.571, 17.054], [10.101, 10.007, 18.488], [7.234, 8.426, 22.769], [8.892, 9.775, 20.93], [5.475, 5.663, 24.532], [2.067, 4.275, 20.926], [3.718, 0.446, 22.566], [9.314, 6.611, 14.5], [5.48, 9.537, 23.051], [5.472, 2.855, 24.578], [7.149, 10.093, 18.744], [3.731, 8.422, 22.761], [3.621, 1.462, 18.452], [3.725, 1.706, 24.148], [2.012, 2.313, 17.412], [3.727, 3.17, 22.753], [6.758, 1.901, 17.299], [7.229, 6.955, 24.156], [0.233, 8.426, 22.759], [0.234, 5.703, 22.567], [7.222, 3.175, 22.759], [3.666, 5.301, 20.416], [0.232, 6.959, 24.15], [1.981, 9.543, 23.052], [3.734, 5.699, 22.57], [5.184, 2.928, 18.217], [0.484, 7.255, 18.548], [6.737, 6.81, 19.048], [7.225, 1.709, 24.15], [8.985, 8.105, 24.581], [2.977, 5.43, 14.278], [4.944, 5.706, 16.157], [5.565, 1.848, 20.012], [8.523, 8.345, 19.273], [1.662, 0.422, 16.462], [3.447, 9.341, 16.419], [8.775, 1.684, 19.915], [1.498, 3.164, 15.478], [10.078, 9.38, 13.741], [5.055, 6.073, 14.002], [1.675, 4.263, 17.952], [8.65, 2.979, 18.102], [2.628, 4.262, 12.379], [6.527, 9.746, 13.646], [2.704, 9.116, 18.601], [3.786, 3.19, 16.693], [3.102, 8.156, 14.726], [1.259, 7.366, 14.063], [7.582, 2.384, 12.738], [5.511, 4.711, 21.02], [9.605, 5.017, 18.252], [3.689, 0.206, 20.191], [8.397, 7.718, 17.143], [0.984, 1.846, 19.161], [0.247, 5.34, 20.086]]}, "structure_after_r2SCAN": {"cell_angstrom": [10.5, 10.5, 30.0], "elements": "Si Si O O O Si O Si Si O O Si O O Si O O O O O O Si O O Si Si Si Si O O O Si O O O O Si O Si O O O O O Si O O O Si O O Si O Si O O Si O O O Si O Si O O O O O Si O Si O O O O Hf O Hf O Hf O O Hf O Hf Hf O O Hf O O O Hf O Hf O Hf O O O Hf O Hf O Hf Hf O Hf O O O O O O O O O O O O Hf O O O O Hf Hf O O Hf O O O Hf Hf Hf O Hf O O Hf O O O O Ce O Ce O O O Ce O Dy Dy O O O O Ce O O O Ce O O Ce", "tags": "01101100010001111011011010111101100111011111110010010011101000001100010021211111222212222112121221111122111221211121212122121212122221222111221111111111111111111111111", "positions_angstrom": [[5.265, 9.789, 6.474], [7.568, 5.76, 9.506], [2.73, 7.386, 17.263], [4.364, 3.748, 6.879], [5.888, 3.621, 11.235], [1.892, 8.063, 18.475], [2.082, 4.79, 7.53], [4.171, 7.804, 8.488], [0.012, 1.104, 7.201], [4.172, -0.055, 12.248], [4.382, 6.175, 8.207], [0.307, 8.926, 6.21], [2.952, 1.602, 7.684], [9.774, 3.011, 11.214], [10.369, 0.192, 12.784], [9.611, 3.913, 14.018], [9.871, 2.35, 16.291], [5.263, 8.869, 7.852], [0.724, 5.078, 11.609], [9.262, 0.577, 11.66], [6.665, 4.502, 9.0], [2.825, 0.714, 11.765], [1.803, 2.935, 9.421], [0.81, 10.486, 6.313], [8.54, 2.0, 11.386], [8.231, 9.89, 6.447], [3.61, 7.259, 11.492], [7.487, 8.187, 10.895], [8.095, 10.31, 15.626], [4.761, 7.954, 12.505], [0.596, 0.721, 8.699], [6.468, 3.54, 12.744], [2.239, 7.349, 19.895], [3.448, 6.298, 5.839], [4.139, 8.991, 5.548], [7.842, 7.814, 12.405], [5.448, 9.472, 12.355], [7.62, 2.102, 10.049], [2.056, 1.378, 9.017], [-0.29, 1.26, 14.044], [8.903, 8.35, 10.066], [2.127, 7.646, 11.981], [6.675, 6.921, 10.228], [6.406, 9.426, 11.014], [10.087, 4.51, 10.636], [2.863, 2.236, 12.154], [1.498, 8.148, 5.419], [10.365, 4.466, 9.006], [8.592, 5.131, 14.364], [6.758, 9.815, 5.788], [2.825, 8.132, 7.629], [6.368, 3.114, 9.771], [8.307, 6.558, 8.299], [2.994, 7.885, 6.022], [3.915, 7.939, 10.058], [2.787, 0.517, 10.144], [-0.079, 2.731, 14.775], [8.932, 0.849, 6.838], [8.638, 5.276, 10.64], [9.318, 9.075, 5.521], [3.603, 5.219, 7.099], [0.397, 2.699, 7.091], [4.455, 2.186, 7.486], [5.073, 0.924, 6.649], [5.178, 3.742, 13.674], [3.889, 5.697, 11.8], [5.297, 2.321, 8.885], [10.45, 8.149, 7.628], [1.056, 3.74, 8.2], [7.332, 4.891, 13.332], [9.045, 8.014, 8.458], [8.076, 9.159, 7.88], [1.567, 6.18, 24.308], [1.379, 10.39, 20.726], [8.562, 6.18, 24.304], [7.98, 8.588, 14.184], [6.62, 4.788, 18.391], [6.114, 7.165, 16.974], [0.915, 6.182, 15.61], [10.076, 10.519, 16.286], [8.556, 3.37, 24.364], [1.561, 0.929, 24.314], [-0.186, 2.221, 23.942], [-0.182, 0.968, 22.358], [9.789, 6.677, 16.628], [8.569, 10.058, 22.844], [8.567, 0.931, 24.316], [-0.187, 3.694, 22.556], [3.315, 7.469, 23.94], [8.539, 7.325, 20.302], [5.123, 10.419, 20.684], [5.064, 8.619, 24.367], [6.906, 5.876, 20.132], [5.06, 0.929, 24.3], [2.713, 5.453, 16.431], [6.822, 0.962, 22.358], [1.565, 4.807, 22.837], [6.617, 7.27, 14.935], [8.33, 5.034, 15.962], [3.789, 5.042, 18.465], [6.764, 1.229, 20.231], [4.626, 0.695, 15.625], [8.56, 4.805, 22.838], [6.8, 6.216, 22.358], [-0.262, 1.0, 19.991], [6.369, 10.934, 16.467], [1.414, 10.56, 12.342], [5.058, 4.809, 22.841], [1.567, 3.371, 24.365], [8.548, 4.819, 20.714], [1.565, 8.622, 24.366], [-0.134, 8.625, 15.872], [5.436, 9.02, 16.792], [9.799, 10.425, 18.258], [6.819, 8.94, 22.555], [8.51, 10.279, 20.686], [5.06, 6.177, 24.319], [1.621, 4.771, 20.704], [3.302, 0.96, 22.353], [9.203, 6.659, 14.337], [5.065, 10.051, 22.837], [5.057, 3.37, 24.365], [6.813, 10.649, 18.474], [3.316, 8.936, 22.547], [3.613, 1.724, 18.029], [3.31, 2.22, 23.934], [1.932, 2.541, 17.04], [3.312, 3.684, 22.54], [6.566, 2.42, 16.947], [6.814, 7.469, 23.942], [-0.182, 8.94, 22.545], [-0.181, 6.217, 22.353], [6.807, 3.69, 22.546], [3.282, 5.701, 20.225], [-0.183, 7.473, 23.936], [1.566, 10.057, 22.839], [3.319, 6.213, 22.356], [5.008, 3.428, 17.899], [0.283, 7.676, 18.345], [6.256, 7.448, 19.013], [6.81, 2.223, 23.936], [8.57, 8.619, 24.368], [2.968, 5.671, 14.314], [4.824, 5.904, 16.147], [5.391, 2.508, 19.708], [8.123, 8.899, 19.006], [1.49, 0.631, 16.225], [3.284, 9.743, 16.199], [8.56, 2.185, 19.601], [1.459, 3.149, 14.857], [9.908, 9.281, 13.42], [5.081, 5.971, 13.941], [1.353, 4.378, 17.472], [8.412, 3.53, 17.72], [2.404, 4.179, 12.698], [6.391, 9.735, 13.638], [2.451, 9.581, 18.422], [3.6, 3.555, 16.391], [2.655, 8.6, 14.583], [1.058, 7.556, 13.814], [7.562, 2.335, 12.684], [5.137, 5.174, 20.782], [9.444, 5.428, 18.227], [3.213, 0.747, 19.927], [8.082, 7.754, 17.042], [1.155, 1.944, 18.992], [-0.166, 6.005, 20.052]]}, "notes_on_the_results": {"known_limit": "Where our DFT code holds a lanthanide's 4f shell in the core, it uses pslibrary's PAW files with an added f projector. That projector was set by agreement with VASP, so a repeat in VASP isn't wholly independent. "}, "run_times": ["melt and quench of 2 cells with the learned potential PET-MAD, 64 runs (167 atoms): 2,269 to 6,037 s each on 4 vCPUs (AMD EPYC, Intel Xeon).", "r²SCAN relaxation in our DFT code, 127 runs (167 atoms): 453 to 4,989 s each on 16 vCPUs (AMD EPYC, Intel Xeon).", "HSE06 single point in our DFT code, 4 runs (167 atoms): 740 to 1,771 s each on 16 vCPUs (Intel Xeon).", "r²SCAN relaxation in our DFT code, with no result as it passed its time limit: 21,604 s on 16 vCPUs (Intel Xeon)."]}